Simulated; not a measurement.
{"formula": "InHCl4", "space_group": "C2/c", "property": "band gap", "method": {"name": "HSE06, without phonons or spin–orbit coupling, but for the values that name the coupling", "program": "dft"}, "notes": ["Coordinates of k are in the reciprocal axes of the conventional cell."], "values": {"band_gap_eV": 5.12, "gap_type": "indirect, but nearly direct", "valence_top_at": "zone-boundary point k = (0, 1, 0)", "conduction_bottom_at": "Γ", "least_direct_gap_eV": 5.13, "least_direct_gap_at": "Γ", "band_gap_with_spin_orbit_eV": 5.12}, "structure": {"cell": {"a": 5.736, "b": 17.387, "c": 6.443, "beta": 94.11}, "sites": [["In", "4e", 0, 0.054, 0.25], ["H", "4e", 0, 0.6505, 0.25], ["Cl", "8f", 0.2414, 0.0516, 0.591], ["Cl", "8f", 0.2357, 0.3442, 0.8855]], "relaxed_in": "r²SCAN+rVV10", "starting_structure": "a calculated one from the Alexandria database"}, "ground_state": {"method": "r²SCAN+rVV10", "program": "dft", "energy_above_hull_meV_per_atom": 55, "band_gap_eV": 4.31, "magnetic_order": "none"}, "notes_on_the_results": {"notes": ["Spin–orbit coupling doesn't change the gap in r²SCAN on this structure, and so is taken not to change HSE06's."], "on_the_method": {"known_error": "In our tests on ten ionic halides to which it gave 4 to 6 eV, HSE06 was 1.1 to 2.6 eV narrower than the measured band gap."}}, "run_times": {"this_property": ["HSE06 single point with band energies (12 atoms, 36 k-points, bands at 4 k-points): 10 s on 16 vCPUs (AMD EPYC).", "r²SCAN single point, 2 runs (12 atoms): 6 s (36 k-points) and 17 s (135 k-points) on 4 vCPUs (Intel Xeon).", "r²SCAN single point with band energies (12 atoms, 36 k-points, bands at 65 k-points): 7 s on 16 vCPUs (Intel Xeon).", "r²SCAN single point with band energies (12 atoms, 36 k-points, bands at 10 k-points): 14 s on 4 vCPUs (Intel Xeon).", "r²SCAN+SOC single point with band energies (12 atoms, 36 k-points, with a search for the band edges over many further k-points): 10 s on 16 vCPUs (Intel Xeon).", "Together these used 9.7 vCPU-minutes.", "Of these, the runs added for a study of the band edges with spin–orbit coupling (methods run: r²SCAN, r²SCAN+SOC) used 7.0 vCPU-minutes.", "A calculation may also rest on runs that weren't added for it."]}}